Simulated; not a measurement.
{"formula": "Hf3Rh2C2", "space_group": "I4/mmm", "property": "Bader charges", "method": {"name": "r²SCAN, with Bader's analysis of the density", "program": "our DFT code", "known_error": "In our tests on over 100 crystals, our DFT code's and VASP's mean charges of an element differed by 0.01 e in the median, and by about 0.3 e at most, in perchlorates, where our DFT code's match a calculation with all the electrons."}, "notes": ["Sites are numbered by element in the order of the structure's list, and are given only where an element's atoms differ by 0.05 e or more.", "A Bader charge is not an oxidation state: in a salt it's usually smaller, and in an alloy it also counts how the atoms share the space.", "Our own script averages the atoms' charges, and gives any maximum of the density on a bond between two like atoms of a non-metal or metalloid to those atoms.", "Electrons between the atoms, as in an electride, count as an atom's unless the density has a maximum there.", "The values leave out spin–orbit coupling."], "values": {"mean_charges_e": {"Hf": 1.91, "Rh": -1.03, "C": -1.84}, "charges_of_unlike_sites_e": {"Hf1": 1.69, "Hf2": 2.02}, "mean_basin_volumes_Å3": {"Hf": 11.8, "Rh": 19.6, "C": 12.2}}, "structure": {"cell": {"a": 3.255, "c": 18.705}, "sites": [["Hf", "2a", 0, 0, 0], ["Hf", "4e", 0, 0, 0.1897], ["Rh", "4e", 0, 0, 0.4208], ["C", "4e", 0, 0, 0.3085]], "relaxed_in": "r²SCAN", "starting_structure": "a calculated one, made by putting other elements into a structure from the Materials Project or the Crystallography Open Database and relaxing it with the learned potential PET-OMat"}, "ground_state": {"method": "r²SCAN", "program": "our DFT code", "energy_above_hull_meV_per_atom": 34, "magnetic_order": "none"}, "run_times": {"this_property": ["Our DFT code, r²SCAN single point with Bader charges (7 atoms, 1,125 k-points): 24 s on 4 vCPUs (AMD EPYC)."]}}